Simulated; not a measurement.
{"formula": "MnNi6Al5", "space_group": "Cmmm", "property": "relaxed structure and formation energy", "method": {"name": "r²SCAN", "program": "dft", "known_error": "On magnetic metals in our tests, it missed measured formation enthalpies by 0.08 eV per atom and volumes by 2% on average. Its competing phases and elements may have used any of our builds. Put on one zero, their energies agreed within 0.13 meV per atom in nine of ten, but about one magnetic run in fifty ended in another state."}, "notes": ["A learned potential took the relaxation's first steps, and DFT finished it. No distortion of lower symmetry was looked for, except any that an order of spins or orbitals brings, so the crystal may be unstable against one.", "The hull is built from a list of measured and predicted phases of these elements, in the same method. Most of those were relaxed by a learned potential and then loosely by DFT, which in a few left the potential's cell as it was.", "In our tests the cohesive energies of 22 transition metals missed by 0.4 eV per atom on average, and a compound carries its elements' errors in proportion.", "The states at the Fermi level are averaged over about 0.1 eV.", "A label such as Ni1 counts that element's sites, in the structure's order.", "The formation energy is relative to antiferromagnetic δ-Mn (lower in r²SCAN than its usual form), ferromagnetic fcc Ni and fcc Al.", "Our list of phases has no other structure of this formula, so none was compared.", "r²SCAN can give a metal moments that are too large, or that the real one lacks, and can choose the wrong order."], "values": {"formation_energy_eV_per_atom": -0.609, "energy_above_hull_meV_per_atom": 10, "cohesive_energy_eV_per_atom": 4.7, "band_gap_eV": 0.0, "states_at_fermi_level_per_eV_per_atom": 0.43, "unenhanced_sommerfeld_coefficient_mJ_per_K2_per_mol_of_atoms": 1.02, "density_g_per_cm3": 6.34, "volume_Å3_per_atom": 11.83, "magnetic_order": "antiferromagnetic", "kind_of_order_is_decided_in_this_method": true, "net_moment_μB_per_formula_unit": 0.0, "dimensions_of_bonding": 3, "is_polar": false, "nearest_neighbours_Å": {"Ni–Al": 2.46, "Mn–Ni": 2.5}, "neighbours": {"Mn": "8 Ni (4 at 2.50 and 4 at 2.51 Å) and 6 Al (4 at 2.85 and 2 at 2.88 Å)", "Ni1": "6 Al (4 at 2.47 and 2 at 2.49 Å), 2 Mn at 2.50 Å and 6 Ni (1 at 2.82, 4 at 2.88 and 1 at 2.95 Å)", "Ni2": "7 Al at 2.46 to 2.50 Å, 1 Mn at 2.51 Å and 6 Ni at 2.83 to 2.90 Å", "Al1": "8 Ni (4 at 2.47 and 4 at 2.50 Å), 4 Al at 2.87 Å and 2 Mn at 2.88 Å", "Al2": "8 Ni at 2.49 Å, 2 Mn at 2.85 Å and 4 Al (2 at 2.88 and 2 at 2.90 Å)", "Al3": "8 Ni (2 at 2.46, 2 at 2.47 and 4 at 2.48 Å) and 6 Al (2 at 2.86, 2 at 2.87 and 2 at 2.88 Å)"}, "lowest_mixture_of_other_formulas": [{"formula": "NiAl", "space_group": "Pm-3m", "share_of_atoms": 0.667, "formation_energy_eV_per_atom": -0.676, "structure_is_from": "the Materials Project"}, {"formula": "Ni2MnAl", "space_group": "I4/mmm", "share_of_atoms": 0.333, "formation_energy_eV_per_atom": -0.505, "structure_is_by_analogy": true}], "energy_above_that_mixture_meV_per_atom": 10}, "structure": {"cell": {"a": 4.05, "b": 12.159, "c": 5.764}, "sites": [["Mn", "2a", 0, 0, 0], ["Ni", "4l", 0, 0.5, 0.2556], ["Ni", "8n", 0, 0.1687, 0.2514], ["Al", "2d", 0, 0, 0.5], ["Al", "4i", 0, 0.3353, 0], ["Al", "4j", 0, 0.3331, 0.5]], "relaxed_in": "r²SCAN", "before_relaxation": {"source": "a calculated one from the Alexandria database", "space_group": "Cmmm", "cell": {"a": 4.061, "b": 12.203, "c": 5.872}, "sites": [["Mn", "2a", 0, 0, 0], ["Ni", "4l", 0, 0.5, 0.257], ["Ni", "8n", 0, 0.1682, 0.2506], ["Al", "2d", 0, 0, 0.5], ["Al", "4i", 0, 0.3364, 0], ["Al", "4j", 0, 0.3328, 0.5]]}}, "notes_on_the_results": {"notes": ["The relaxed crystal is itself among the listed phases, one from Alexandria."]}, "run_times": {"relaxation_and_ground_state": ["The learned potential PET-OMat, first guess at the structure, which DFT may not use (12 atoms): 7 s on 4 vCPUs (Intel Xeon).", "r²SCAN single point (12 atoms, 72 k-points, spin-polarised): 14 s on 4 vCPUs (AMD EPYC).", "r²SCAN single point, 11 runs (spin-polarised): from 6 s (12 atoms, 320 k-points, light settings) to 23 s (24 atoms, 210 k-points, light settings) on 16 vCPUs (AMD EPYC), summing to 2.5 min.", "r²SCAN relaxation, 2 runs (spin-polarised): 8 s (12 atoms, 270 k-points, 4 steps) and 19 s (24 atoms, 135 k-points, 5 steps) on 16 vCPUs (AMD EPYC).", "r²SCAN single point with band energies (24 atoms, 288 k-points, bands at 135 k-points, spin-polarised): 51 s on 16 vCPUs (AMD EPYC).", "Together these used 63 vCPU-minutes."]}}